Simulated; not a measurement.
{"material": "amorphous Si₇₉Al₂₁ oxynitride with 70% N", "family": "silicate glasses and oxynitrides", "design": {"base": "Si", "second": "Al", "second_percent": 21, "third": null, "third_percent": 0, "fourth": null, "fourth_percent": 0, "nitrogen": 70}, "nominal_atomic_percent": {"Al": 8.74, "N": 40.88, "O": 17.52, "Si": 32.87}, "method": "The learned potential PET-MAD-S 1.6 cooled 6 melts of about 100 atoms (starting temperature 3700 to 4300 K) at 81 to 94 K/ps, with its pressure corrected to DFT's, to 45% of their starting temperature, and then to 300 K in a few ps. r²SCAN+rVV10 then relaxed each glass's atoms and volume at 0 K. Springs kept the hot anions from pairing. So fast a quench leaves more disorder than a real glass has, and the composition may really crystallise or unmix. VASP then calculated the cells in r²SCAN+rVV10 at one k-point, without spin. A learned potential proposes how the ions follow a strain or a field, and directions in which it slides are pinned. That can leave one cell's modulus a fifth too high. The moduli are Voigt's averages, an upper bound. Neighbours are counted within 1.32 times the cation's usual distance to its three nearest anions, and their means are over the cations. The mean bond length averages each kind of bond's median. The formation energy is from the elements' crystals and molecules, with no correction. The electrons' responses are plain r²SCAN's. The spectrum is of independent electrons on a finer mesh, with the empty bands raised by HSE06's shift. Tauc's line is fitted where α is 30,000 to 200,000 per cm, and no gap is given where it ends well below the cells' lowest transitions. The index is at 633 nm, from ε∞ in a finite field, with that spectrum's dispersion.", "check_against_measurements": {"summary": "Against measurements on dense films and bulk glasses of oxides and oxynitrides, this method's mean error, and its root-mean-square error in a change, were: density 1% low and 5% (45 cases); Young's modulus 18% low and 21% (29 cases); index 1% high and 3% (34 cases); dielectric constant κ 3% low and 37% (76 cases); Tauc gap 13% low and 23% (31 cases, and 1 with no value). Over amorphous materials of all sorts, they were 1% high and 2% for 50 bond lengths, and 1% high and 13% for 53 coordination numbers. No formation energy or thermal conductivity was compared.", "properties": {"density": {"bar": "met", "least_change_taken_as_resolved": "12%"}, "Young's modulus": {"bar": "missed, with an error in a change of 21% (23% among films), against a bar of 11% and 64% for predicting no change", "least_change_taken_as_resolved": "26%"}, "refractive index": {"bar": "missed, with an error in a change of 4.1% among films, against a bar of 3.5% and 19% for predicting no change", "least_change_taken_as_resolved": "7%"}, "dielectric constant κ": {"bar": "missed, with an error in a change of 37% (45% among films), against a bar of 15% and 90% for predicting no change", "least_change_taken_as_resolved": "45%"}, "Tauc gap": {"bar": "missed, with an error in a change of 23%, against a bar of 9% and 39% for predicting no change", "least_change_taken_as_resolved": "26%"}, "mean bond length": {"bar": "missed, with an error in a change of 2.7% among films, against a bar of 2% and 22% for predicting no change", "least_change_taken_as_resolved": "4%"}, "mean coordination number": {"bar": "missed, with an error in a change of 13% (15% among films), against a bar of 10% and 69% for predicting no change", "least_change_taken_as_resolved": "17%"}}}, "density_g_per_cm3": {"mean": 2.926, "standard_error": 0.031, "cells": 6}, "youngs_modulus_gpa": {"mean": 201.268, "standard_error": 5.738, "cells": 6}, "refractive_index": {"mean": 1.904, "standard_error": 0.011, "cells": 4}, "static_dielectric_constant": {"mean": 7.923, "standard_error": 0.178, "cells": 4}, "tauc_gap_ev": {"mean": 4.836, "standard_error": 0.12, "cells": 4}, "mean_coordination": {"mean": 4.032, "standard_error": 0.032, "cells": 6}, "mean_bond_length_angstrom": {"mean": 1.742, "standard_error": 0.002, "cells": 6}, "formation_energy_ev_per_atom": {"mean": -1.629, "standard_error": 0.006, "cells": 6}, "neighbours": {"Al": {"N": {"number": 2.849, "median_distance_angstrom": 1.877}, "O": {"number": 1.302, "median_distance_angstrom": 1.82}}, "N": {"Al": {"number": 0.616, "median_distance_angstrom": 1.877}, "Si": {"number": 2.49, "median_distance_angstrom": 1.729}}, "O": {"Al": {"number": 0.651, "median_distance_angstrom": 1.82}, "Si": {"number": 1.679, "median_distance_angstrom": 1.644}}, "Si": {"N": {"number": 3.096, "median_distance_angstrom": 1.729}, "O": {"number": 0.904, "median_distance_angstrom": 1.644}}}, "spectrum": {"note": "Near and below the gap it includes the defect states that so fast a quench leaves.", "photon_energy_ev": [3.8, 4.3, 4.8, 5.3, 5.8, 6.3, 6.8, 7.3, 7.8], "epsilon_2": [0.0, 0.036, 0.077, 0.144, 0.333, 0.696, 1.039, 1.606, 2.172]}, "notes_on_the_results": {"remarks": ["HSE06's highest filled and lowest empty levels at Γ, which may be a defect's, lie 4.31, 4.41, 4.13, 4.60 eV apart in the cells. It puts the six levels on each side of the gap 0.93 eV further apart, on average, than r²SCAN does.", "Tauc's line is fitted to the cells' mean r²SCAN spectrum of independent electrons, raised by that much, where α is 30,000 to 200,000 cm⁻¹. α first reaches 10,000 cm⁻¹ at 4.85 eV and 100,000 cm⁻¹ at 6.35 eV.", "The cells' own indices are 1.879, 1.914, 1.928, 1.895, and those cells' mean density is 2.952 g/cm³."]}, "run_times": ["melt and quench on the learned potential PET-MAD-S 1.6, 6 runs (96 to 101 atoms): 3,191 to 3,354 s each on 4 vCPUs (Intel Xeon).", "r²SCAN+rVV10 relaxation in VASP, 6 runs (96 to 101 atoms): 212 to 327 s each on 16 vCPUs (AMD EPYC, Intel Xeon).", "r²SCAN response to a field in VASP, 4 runs (96 to 101 atoms): 388 to 827 s each on 16 vCPUs (AMD EPYC, Intel Xeon).", "r²SCAN+rVV10 force constants in VASP, 4 runs (96 to 101 atoms): 318 to 571 s each on 16 vCPUs (AMD EPYC, Intel Xeon).", "r²SCAN+rVV10 elastic constants in VASP, 6 runs (96 to 101 atoms): 555 to 867 s each on 16 vCPUs (AMD EPYC, Intel Xeon).", "HSE06 levels in VASP, 4 runs (96 to 101 atoms): 75 to 130 s each on 16 vCPUs (AMD EPYC, Intel Xeon).", "r²SCAN optical spectrum in VASP, 4 runs (96 to 101 atoms): 351 to 425 s each on 16 vCPUs (AMD EPYC, Intel Xeon)."]}